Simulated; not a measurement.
{"title": "A matched pair for the selective deposition of Mo: Mo(NtBu)₂(NMe₂)₂, with EtOH as the inhibitor, on Mo(110) and on SiO₂", "precursor": "Mo(NtBu)₂(NMe₂)₂ [bis(tert-butylimido)bis(dimethylamido)molybdenum]", "inhibitor": "EtOH [ethanol]", "co-reactant": "H₂ [hydrogen]", "series": ["Selective deposition: each precursor, after EtOH [ethanol], on two surfaces. The first is bare Mo(110), and the second is amorphous SiO₂ with 4.1 OH per nm²", "Selective deposition: Mo(NtBu)₂(NMe₂)₂ [bis(tert-butylimido)bis(dimethylamido)molybdenum], after each inhibitor, on two surfaces. The first is bare Mo(110), and the second is amorphous SiO₂ with 4.1 OH per nm²"], "method": "Plane-wave PAW DFT, on periodic slabs. Learned potentials quenched any glass and proposed the poses and paths, and r²SCAN+rVV10 refined the lowest, so it gives the structures, bond lengths and charges. The other functionals' energies are single points on those structures, with hybrids only where the slab has a gap. A lower pose or path may exist, and only a few sorts of first reaction were searched. On a layer those were up to three sorts at what is left of the surface, and one attack on the inhibitor.", "known_errors": "Such calculations failed our test of whether they predict a measured selectivity. A kinetic rule, which we fixed beforehand, turned their energies into a call of growth on one surface, on the other, or with no selectivity. It was right for 22 of 50 published cases (44%), where always saying “no selectivity” is right for 25. Of the 25 selective cases it got 6 and had 3 backwards, and it called 9 of the other 25 selective. Where all the functionals agreed it was right for 19 of 38. On 24 further cases it got 11, as does that same guess. This tests the slabs, the energies and that rule together, and says nothing of any one energy's accuracy. The simpler comparisons of rates that are given here weren't tested themselves, and neither they nor the methods' agreement should be read as a forecast of whether or where a film grows. Each surface is one small, ideal patch, which is taken to stay as it is. A rate is that of the most reactive site that was found, however scarce, so a face with few such sites can seem as reactive as one with many. Steps, grain boundaries, dirt, later reactions, the precursor's decomposition in the gas and the growth of nuclei are left out, so a ratio of first steps' rates isn't a film's selectivity. This method's transition states missed our check against measurements: r²SCAN+rVV10 put 18 of 19, mostly of small molecules on silicon and metals, lower against the gas than experiments do, and was off by 0.38 eV on average (76% of their mean size, or 3.7 decades in a rate at 250 °C), and rev-vdW-DF2 by 0.30 eV (59%). A second check judged r²SCAN+rVV10's mean errors by pass marks that we fixed beforehand. Its measurements are mostly of small molecules, and its desorptions mostly of weakly bound ones, near 200 K. The 55 free-energy barriers to desorption from metals were 22% off, mostly too high, which passes, but is no better than guessing one value for all (rev-vdW-DF2 was 30% off, mostly too low, and misses). Without Au and Ag r²SCAN+rVV10's error is 32%, which would miss. The 31 on bare oxides and graphite were 18% off, which passes (rev-vdW-DF2 was 29% off, and misses). The 20 prefactors of desorption were 1.5 decades off, mostly too high, which only just passes, but is no better than guessing one value for all. The 16 free-energy barriers to a first reaction on metals were 26% off, mostly too low, which misses (rev-vdW-DF2 was 26% off, mostly too low, and misses). The 14 free-energy barriers to a layer's decomposition on metals were 51% off, mostly too high, which misses, and is no better than guessing one value for all (rev-vdW-DF2 was 50% off, and misses). The worst was four times too high, in a perfect layer that left its fragments no free site, and 3 more layers gave no value. The 10 chances that a precursor reacts at a collision were 4.2 decades off, too high in 8, which misses, and is no better than guessing one value for all (rev-vdW-DF2 was 4.0 decades off, too high in 8, and misses). About half of those references are our estimates from the dose that saturates a face, whereas the calculation is for its best site. The 12 chances that H₂ or CH₄ reacts at a collision with a metal were 1.6 decades off, too high in 12, which passes (rev-vdW-DF2 was 1.0 decades off, too high in 10, and passes). The 43 full layers' densities were 27% off, which misses. On metals the outcome was right for 42 of 43 molecules that react on heating, and 18 of 27 that leave whole, which misses. Another 5 of its slowest cases hadn't ended. No rate was checked for a precursor of Mo, Ru or Hf, on a native oxide, or for any precursor on a layer. The SiO₂ slab isn't in its lowest form. The values here count from the slab as it was prepared, unless they say otherwise.", "definitions": "Energies are electronic ones, in eV, with no zero-point term. A binding energy, a top and a reaction energy count from the surface and the molecule apart, and are negative where they lie lower. A reaction's top is its highest saddle, or what stands in for one, and its products may lie higher still. Its barrier is that top above the whole molecule's bound state, as it's given. No barrier was searched between that state and the gas or a path's start, so the desorption barrier is taken as the binding's size. A reaction's values are those of the site where its path was followed, and its product may lie lower at another. A table of the fastest reaction's rates takes each method's own fastest at each temperature. But on a layer each reaction's way in from the gas was followed too, and gives the top where it's the harder step. A layer's loss counts from the intact layer, with any co-reactant apart. It's that of one of the better-held molecules, so a weaker one may go sooner, and the last ones later. A method that has no value for it is given r²SCAN+rVV10's in the fates. Those and the uptakes are a freshly dosed layer's, before any co-reactant. A star marks what is bound to the surface, and ·H a molecule or ligand that has taken up a hydrogen.", "rates": {"about": "Rates are by transition-state theory, from each named method's energies on r²SCAN+rVV10's structures, with a value for each temperature. The spread is the range of the methods' logarithms. rev-vdW-DF2 and optB88-vdW are close kin, so their agreement shows little. Gases are ideal, with their translation, rigid rotation, symmetry number and spin. Calculated vibrations are r²SCAN+rVV10's harmonic ones, of the whole molecule and of the surface's light atoms that it engages. A small imaginary one counts as real, and any under 50 cm⁻¹ is raised to that. Estimated vibrations come from a rule of ours, which turns a gas's rigid motions into soft vibrations and is fitted to calculated ones, so their prefactors are only typical ones. On 919 calculated states, most of them outside that fit, it misses the free energy's thermal part by 12% on average (about 13-fold in a rate at 280 °C), and by far more with bulky ligands, so it's shifted to match a like calculated state where there is one. For a bulky precursor that is bonded or reacting on an insulator's layer, that shift instead comes from fits of ours to how tightly its structure is held, made on about 4,000 calculated states. With each face left out in turn, they miss those states' thermal part by 5% on average (about threefold in a rate at 250 °C). They're less sure in the most crowded states, and at a top that is no saddle. On a conductor's layer the same fits are used, and are less sure, since they were made on insulators. They're corrected there by half of their mean miss on the clean face, for that precursor or else for others. Every site is taken to cover 0.2 nm², to match the calculated one, to ignore its neighbours and to trap each molecule that strikes it while it's empty. Desorption follows from that by detailed balance. “At once” marks a constant over kT/h, about 10¹³ s⁻¹, where this theory fails and no spread is given. A reaction's rate is how fast an unreacted site is converted for good, if that were its only reaction. A product can fall back until its by-product leaves, or until a further step uses it up, which is assumed to take a second. Only the time that a site spends unreacted is counted, so a rate can exceed that step's. A reaction with no barrier, whose product lies below the bound molecule, is taken straight from the gas, with no wait as that molecule, so its rate is an upper limit. A layer's group that leaves as a molecule counts as lost only once it's in the gas. An H atom that splits off an arriving molecule on a metal is assumed not to return. The rate includes the wait for a molecule, so it can't exceed the collisions, and methods that all reach that limit may still differ on the barrier. Tunnelling, other conformers and a weakly bound molecule's free gliding are left out, so the spread isn't the whole error. These are single steps on an ideal face, and not rates of growth.", "celsius": [150, 250, 350], "pressures_Pa": {"precursor": 10, "inhibitor": 100, "co-reactant": 100}}, "surfaces": {"Mo(110)": {"is": "bare Mo(110)", "work_function_eV": {"r²SCAN+rVV10": 4.75}}, "SiO₂": {"is": "amorphous SiO₂ with 4.1 OH per nm²", "note": "This is one patch of 1.5 nm² of one glass, whose sites differ from each other and from other patches'. It has strained small rings, and hollows about 5 Å deep.", "slab's_band_edges_from_the_vacuum_eV": {"r²SCAN+rVV10": {"highest_filled": -8.15, "lowest_empty": -1.93}, "HSE06-D3(BJ)": {"highest_filled": -9.09, "lowest_empty": -1.75}}}}, "precursor_on_the_clean_surfaces": {"Mo(110)": {"cell": "1.54 nm², 88 atoms before the gas, 3×3 k-points and 510 eV", "whole_molecule": {"held_by": "4 bonds between its N and the face's Mo and 4 bonds between its Mo and the face's Mo", "shortest_distances_Å": {"its N to the face's Mo": 1.97, "its Mo to the face's Mo": 2.65}, "its_most_stretched_bond": "Mo–N, by 18%", "bader_charge_of_the_bound_molecule_e": -1.7, "binding_energy_eV": {"r²SCAN+rVV10": -5.3, "rev-vdW-DF2": -4.66, "optB88-vdW": -4.65, "spread": "0.65 eV (12%)"}, "vibrations": "calculated", "desorption": {"log10_prefactor_per_second_at_250_C": 24.0, "log10_rate_constant_per_second": {"r²SCAN+rVV10": [-39.7, -27.5, -19.2], "rev-vdW-DF2": [-32.1, -21.3, -14.1], "optB88-vdW": [-31.9, -21.2, -14.0], "spread": [7.8, 6.3, 5.2]}}}, "fastest_reaction_by_r²SCAN+rVV10_at_250_C": {"equation": "Mo(NtBu)₂(NMe₂)₂ → Mo(NtBu)(NMe₂)₂* + NtBu*", "sort": "scission of its Mo–NtBu bond", "lengths_at_its_top_Å": {"Mo–N, parting": 3.67}, "bader_charge_of_the_gas's_atoms_at_its_end_e": -1.91, "reaction_energy_eV": {"r²SCAN+rVV10": -6.19, "rev-vdW-DF2": -5.48, "optB88-vdW": -5.5, "spread": "0.71 eV (11%)"}, "vibrations": "calculated", "log10_prefactor_per_second_at_250_C": 13.8}, "other_reactions": [{"equation": "Mo(NtBu)₂(NMe₂)₂ → Mo(NtBu)₂(NMe₂)* + NMe₂*", "doubts": ["Some of these results are doubtful; see the notes after them."], "r²SCAN+rVV10": {"reaction_energy_eV": -5.79}, "notes_on_the_results": {"doubts": ["Its reaction energy is that of a lower form of the product, to which no way was calculated."]}}, {"equation": "Mo(NtBu)₂(NMe₂)₂ → C₁₂H₂₉MoN₄* + H*, by C–H scission", "doubts": ["Some of these results are doubtful; see the notes after them."], "r²SCAN+rVV10": {"reaction_energy_eV": -6.25}, "notes_on_the_results": {"doubts": ["Another proposed path, which might be lower, came to nothing in DFT.", "Its reaction energy is that of a lower form of the product, to which no way was calculated."]}}]}, "SiO₂": {"cell": "1.45 nm², 101 atoms before the gas, 1×1 k-points and 540 eV", "whole_molecule": {"held_by": "2 hydrogen bonds between its N and the face's H", "shortest_distances_Å": {"its N to the face's H": 1.77}, "bader_charge_of_the_bound_molecule_e": 0.15, "binding_energy_eV": {"r²SCAN+rVV10": -1.36, "rev-vdW-DF2": -1.24, "optB88-vdW": -1.6, "HSE06-D3(BJ)": -1.43, "ωB97M-V": -1.3, "spread": "0.36 eV (26%)"}, "vibrations": "calculated", "desorption": {"log10_prefactor_per_second_at_250_C": 21.2, "log10_rate_constant_per_second": {"r²SCAN+rVV10": [6.0, 8.9, 10.9], "rev-vdW-DF2": [7.5, 10.1, 11.9], "optB88-vdW": [3.1, 6.6, 8.9], "HSE06-D3(BJ)": [5.2, 8.3, 10.3], "ωB97M-V": [6.7, 9.5, 11.4], "spread": [4.4, 3.5, 3.0]}}}, "fastest_reaction_by_r²SCAN+rVV10_at_250_C": {"equation": "O–H* + Mo(NtBu)₂(NMe₂)₂ → O–Mo(NtBu)₂(NMe₂)* + HNMe₂", "doubts": ["Some of these results are doubtful; see the notes after them."], "sort": "exchange of its NMe₂ with the face's O–H", "reaction_energy_with_the_by_product_in_the_gas_eV": {"r²SCAN+rVV10": -1.48, "rev-vdW-DF2": -1.34, "optB88-vdW": -1.65, "HSE06-D3(BJ)": -1.62, "ωB97M-V": -1.53, "spread": "0.31 eV (21%)"}, "desorption_barrier_of_the_by_product_eV": {"r²SCAN+rVV10": 0.76, "rev-vdW-DF2": 0.64, "optB88-vdW": 0.73, "HSE06-D3(BJ)": 0.6, "ωB97M-V": 0.75, "spread": "0.16 eV (21%)"}, "vibrations": "calculated", "notes_on_the_results": {"doubts": ["No barrier was found on the path to its product, so its rate is an upper limit."]}}, "other_reactions": [{"equation": "O–H* + Mo(NtBu)₂(NMe₂)₂ → O–Mo(NtBu)(NHtBu)(NMe₂)₂*", "doubts": ["Some of these results are doubtful; see the notes after them."], "r²SCAN+rVV10": {"reaction_energy_eV": -1.75}, "notes_on_the_results": {"doubts": ["At 250 °C its product mostly falls back.", "Another proposed path, which might be lower, came to nothing in DFT."]}}]}}, "inhibitor_on_the_clean_surfaces": {"Mo(110)": {"cell": "1.12 nm², 64 atoms before the gas, 3×3 k-points and 540 eV", "whole_molecule": {"held_by": "2 bonds between its O and the face's Mo", "shortest_distances_Å": {"its O to the face's Mo": 2.36}, "its_most_stretched_bond": "C–O, by 3%", "bader_charge_of_the_bound_molecule_e": -0.04, "binding_energy_eV": {"r²SCAN+rVV10": -1.08, "rev-vdW-DF2": -0.92, "optB88-vdW": -0.96, "spread": "0.16 eV (15%)"}, "vibrations": "calculated", "desorption": {"log10_prefactor_per_second_at_250_C": 16.7, "log10_rate_constant_per_second": {"r²SCAN+rVV10": [4.9, 7.1, 8.7], "rev-vdW-DF2": [6.8, 8.7, 10.0], "optB88-vdW": [6.4, 8.4, 9.7], "spread": [1.9, 1.6, 1.3]}}}, "fastest_reaction_by_r²SCAN+rVV10_at_250_C": {"equation": "EtOH → OEt* + H*, by O–H scission", "sort": "scission of its O–H bond", "lengths_at_its_top_Å": {"O–H, parting": 1.18}, "bader_charge_of_the_gas's_atoms_at_its_end_e": -1.13, "vibrations": "calculated", "log10_prefactor_per_second_at_250_C": 13.0}, "other_reactions": [{"equation": "EtOH → C₂H₅O* + H*, by C–H scission"}]}, "SiO₂": {"cell": "1.45 nm², 101 atoms before the gas, 1×1 k-points and 540 eV", "whole_molecule": {"held_by": "1 hydrogen bond between its O and the face's H and 1 hydrogen bond between its H and the face's O", "shortest_distances_Å": {"its O to the face's H": 1.59, "its H to the face's O": 1.91}, "bader_charge_of_the_bound_molecule_e": 0.04, "binding_energy_eV": {"r²SCAN+rVV10": -1.0, "rev-vdW-DF2": -0.98, "optB88-vdW": -1.11, "HSE06-D3(BJ)": -1.01, "ωB97M-V": -0.96, "spread": "0.15 eV (15%)"}, "vibrations": "calculated", "desorption": {"log10_prefactor_per_second_at_250_C": 17.0, "log10_rate_constant_per_second": {"r²SCAN+rVV10": [6.3, 8.3, 9.7], "rev-vdW-DF2": [6.5, 8.5, 9.9], "optB88-vdW": [5.0, 7.3, 8.8], "HSE06-D3(BJ)": [6.1, 8.2, 9.6], "ωB97M-V": [6.7, 8.7, 10.0], "spread": [1.7, 1.4, 1.2]}}}, "fastest_reaction_by_r²SCAN+rVV10_at_250_C": {"equation": "OH* + EtOH → OEt* + H₂O", "doubts": ["Some of these results are doubtful; see the notes after them."], "sort": "condensation of its O–H with the face's O–H group", "lengths_at_its_top_Å": {"O–H, parting": 1.16, "Si–O, forming": 1.79, "H–O, forming": 1.18}, "reaction_energy_with_the_by_product_in_the_gas_eV": {"r²SCAN+rVV10": -0.16, "rev-vdW-DF2": -0.16, "optB88-vdW": -0.21, "HSE06-D3(BJ)": -0.16, "ωB97M-V": -0.19, "spread": "0.05 eV (31%)"}, "desorption_barrier_of_the_by_product_eV": "The products lie under 0.1 eV higher apart than where the path ended, which may be a strained state.", "vibrations": "calculated", "log10_prefactor_per_second_at_250_C": 11.5, "notes_on_the_results": {"doubts": ["A stretch of its way has no located saddle, and a higher one may lie there.", "One of its bonds parts where no saddle was located, so its saddle is that of another stage."]}}, "other_reactions": [{"equation": "EtOH → OEt* + H*, by O–H scission, opening one of the face's Si–O bonds", "notes_on_the_results": {"doubts": ["At 250 °C its product mostly falls back.", "A path with a saddle 0.37 eV lower was passed over, for its poorer product or its other stages."]}}]}}, "inhibitor_layers": {"Mo(110)": {"form": "a layer of C₂H₅O from EtOH, held by O–Mo bonds (EtOH → C₂H₅O* + ½ H₂)", "molecules_in_the_cell": 9, "molecules_per_nm2": 5.9, "height_Å": 4.6, "bonds_to_the_face": {"O–Mo": {"for_each_molecule": 2.9, "mean_Å": 2.21}}, "share_of_the_face_hidden_from_above": 0.95, "widest_opening_from_above_Å": 1.1, "widest_opening_with_one_missing_Å": 2.2, "energy_of_adding_the_first_eV": {"r²SCAN+rVV10": -2.02, "rev-vdW-DF2": -1.87, "optB88-vdW": -1.95, "spread": "0.15 eV (7%)"}, "loss_by_heat": {"equation": "C₂H₅O* → C₂H₅* + O*", "doubts": ["Some of these results are doubtful; see the notes after them."], "reaction_energy_eV": {"r²SCAN+rVV10": -0.83, "rev-vdW-DF2": -0.69, "optB88-vdW": -0.66, "spread": "0.17 eV (20%)"}, "vibrations": "calculated and estimated", "log10_rate_of_crossing_its_top_per_molecule_per_second": {"r²SCAN+rVV10": [2.5, 4.6, 6.1], "rev-vdW-DF2": [3.3, 5.2, 6.6], "optB88-vdW": [3.4, 5.3, 6.6], "spread": [0.9, 0.7, 0.5]}, "notes_on_the_results": {"doubts": ["In C₂H₅O* → C₂H₅* + O* nothing was followed to the gas. Its products were reached by no joined path, and may still lie far above their lowest places. So the molecule may decompose nearly as fast as it crosses that top.", "Its reaction energy is that of a lower form of the product, to which no way was calculated.", "The layer is crowded, in that its weakest molecule gains 1.0 eV less than a lone one in r²SCAN+rVV10. Any one molecule's loss can relieve that, so a fast loss may only thin the layer."]}}}, "SiO₂": {"form": "a layer of C₂H₅O from EtOH, held by O–Si bonds, in place of some of the face's OH (EtOH + OH* → C₂H₅O* + H₂O)", "molecules_in_the_cell": 5, "molecules_per_nm2": 3.4, "height_Å": 2.1, "bonds_to_the_face": {"O–Si": {"for_each_molecule": 1.0, "mean_Å": 1.61}}, "hydrogen_bonds": {"the face's O–H to its O": {"for_each_molecule": 0.2, "mean_Å": 2.04}}, "share_of_the_face_hidden_from_above": 0.62, "widest_opening_from_above_Å": 4.2, "widest_opening_with_one_missing_Å": 4.8, "face's_protons_left_in_the_cell": {"O–H": 1}, "energy_of_adding_the_first_eV": {"r²SCAN+rVV10": -0.2, "rev-vdW-DF2": -0.21, "optB88-vdW": -0.29, "HSE06-D3(BJ)": -0.23, "ωB97M-V": -0.24, "spread": "0.09 eV (45%)"}, "loss_by_heat": {"equation": "C₂H₅O* + H* → EtOH", "doubts": ["Some of these results are doubtful; see the notes after them."], "reaction_energy_with_the_by_product_in_the_gas_eV": {"r²SCAN+rVV10": 2.22, "rev-vdW-DF2": 2.04, "optB88-vdW": 2.22, "HSE06-D3(BJ)": 2.13, "ωB97M-V": 2.23, "spread": "0.19 eV (9%)"}, "vibrations": "calculated", "log10_rate_per_molecule_per_second": {"r²SCAN+rVV10": [-8.2, -3.4, -0.4], "rev-vdW-DF2": [-6.0, -1.8, 0.8], "optB88-vdW": [-8.2, -3.4, -0.2], "HSE06-D3(BJ)": [-7.1, -2.7, 0.0], "ωB97M-V": [-8.3, -3.6, -0.7], "spread": [2.3, 1.8, 1.5]}, "notes_on_the_results": {"doubts": ["Another proposed path, which might be lower, came to nothing in DFT.", "The step C₂H₅O* + H* → EtOH uses up a cell's 1 remaining acidic H, so by itself it can take at most 1 of its 5 molecules, and only thins the layer."]}}, "loss_by_H₂": {"equation": "C₂H₅O* + H₂ → EtOH + H*", "doubts": ["Some of these results are doubtful; see the notes after them."], "reaction_energy_with_the_by_product_in_the_gas_eV": {"r²SCAN+rVV10": 1.33, "rev-vdW-DF2": 1.22, "optB88-vdW": 1.37, "HSE06-D3(BJ)": 1.21, "ωB97M-V": 1.31, "spread": "0.16 eV (12%)"}, "vibrations": "calculated", "log10_rate_per_molecule_per_second": {"r²SCAN+rVV10": [-22.4, -17.4, -14.0], "rev-vdW-DF2": [-21.8, -16.9, -13.6], "optB88-vdW": [-22.5, -17.4, -14.0], "HSE06-D3(BJ)": [-22.2, -17.2, -13.8], "ωB97M-V": [-23.6, -18.4, -14.8], "spread": [1.8, 1.5, 1.2]}, "notes_on_the_results": {"doubts": ["One of its bonds parts where no saddle was located, so its saddle is that of another stage."]}}, "notes_on_the_results": {"doubts": ["By r²SCAN+rVV10 this form wouldn't be taken up in 100 s at 100 Pa and then stay for a second, between 100 and 300 °C, so the layer may not form."]}}}, "precursor_on_a_full_layer": {"Mo(110)": {"note": "These take the layer as given, though r²SCAN+rVV10 doesn't show it to stay at 150 or 250 or 350 °C.", "cell": "1.54 nm², with 160 atoms in the slab and its layer, 2×2 k-points and a cutoff of 540 eV", "not_searched": ["The clean face's reaction Mo(NtBu)₂(NMe₂)₂ → C₁₂H₂₉MoN₄* + H*, by C–H scission wasn't searched here."], "whole_molecule": {"held_by": "no bond or hydrogen bond, going by distances", "shortest_distances_Å": {"its H to an inhibitor's H": 2.25}, "height_of_its_Mo_above_the_undisturbed_layer's_highest_heavy_atom_Å": 4.0, "bader_charge_of_the_bound_molecule_e": 0.02, "binding_energy_eV": {"r²SCAN+rVV10": -0.77, "rev-vdW-DF2": -0.65, "optB88-vdW": -0.99, "spread": "0.34 eV (44%)"}, "vibrations": "estimated", "desorption": {"log10_rate_constant_per_second": {"r²SCAN+rVV10": [11.9, "at once", "at once"], "rev-vdW-DF2": ["at once", "at once", "at once"], "optB88-vdW": [9.3, 11.3, 12.6]}}}, "other_reactions": [{"equation": "Mo(NtBu)₂(NMe₂)₂ → Mo(NtBu)₂(NMe₂)* + NMe₂*", "doubts": ["Some of these results are doubtful; see the notes after them."], "r²SCAN+rVV10": {"reaction_energy_eV": 0.68}, "notes_on_the_results": {"doubts": ["Its saddle wasn't followed down to the reactants and the products.", "Its product has a MoC₁₀H₂₄N₃ with no bond to the face or the layer. Whether that would stay wasn't calculated.", "The search moved inhibitors by up to 2.5 Å across the face, and the energies include that. No barrier to those moves was calculated, so the layer may block more than this shows.", "The single point of the reaction's top lies 0.11 eV below the run that made its structure, so the two are probably in different electronic states."]}}]}, "SiO₂": "It wasn't calculated, since this layer isn't shown to stay at any of these temperatures, by any of the methods."}, "precursor_on_a_layer_with_one_molecule_missing": {"SiO₂": "It wasn't calculated, since this layer isn't shown to stay at any of these temperatures, by any of the methods."}, "comparison": {"about": "These are calculated steps on ideal slabs, and no forecast of whether or where a film grows, even where the methods agree. A rule that we built on such steps called 22 of 50 published cases of selective deposition rightly (44%), where always saying “no selectivity” gets 25. What follows comes from the same states as the rates above. The precursor's uptake is how often an empty site gains it for at least a second. Where the bound molecule stays that long, every collision is assumed to count, less any that a calculated saddle before that state turns back. Otherwise it's the collisions times the chance of its likeliest reaction that leaves its central atom there. It has a range where a product can fall back or carry that atom off, or where the whole molecule, if it ignored its neighbours, would fill most sites but leaves within a second, as the further step that uses that state up takes a second or no time. Where r²SCAN+rVV10 has a by-product leave within that second, its calculated exit is the further step, and gives no range. By our own criterion the inhibitor stays where a lone molecule takes the layer's form within 100 s at 100 Pa, and then can't return to the gas within a second. A form that loses an H to a metal, or an acidic one to a bare metallic nitride's N or a metal's adsorbed O (whose hop to the metal is assumed), stays instead unless it's over 0.2 eV uphill in free energy, with that H adsorbed or gone as H₂ at 0.1 Pa, and always where we lack the H's energy. The layer is then taken to be complete, unless heat removes one of its molecules, or takes one over the top of a scission on a metal (other than a β hydrogen's), within a second, which may only thin it, and the precursor then has no rate. Nor has it where a form that wouldn't last crosses such a top, or loses one of two fragments other than H, sooner than it returns to the gas. Otherwise, where no form stays the surface is taken to be clean, though a few molecules may still break there, and where only another form does, whose layer wasn't calculated, the precursor has no rate. A layer is full by our own cut-off on what a further molecule gains, and a missing molecule's site is as it was before the inhibitor came. Further bonds, cross-links and reactions of a molecule's leftover ligands are left out, and only a few sorts of loss were searched. A form that has given off a by-product is assumed not to return, though on a hydroxylated oxide it might, by taking a neighbouring OH's proton.", "the_inhibitor's_fate": {"Mo(110)": {"r²SCAN+rVV10": ["thins or decomposes", "thins or decomposes", "thins or decomposes"], "rev-vdW-DF2": ["thins or decomposes", "thins or decomposes", "thins or decomposes"], "optB88-vdW": ["thins or decomposes", "thins or decomposes", "thins or decomposes"]}, "SiO₂": {"r²SCAN+rVV10": ["reacts too slowly to stay", "reacts too slowly to stay", "reacts too slowly to stay"], "rev-vdW-DF2": ["reacts too slowly to stay", "reacts too slowly to stay", "reacts too slowly to stay"], "optB88-vdW": ["reacts too slowly to stay", "reacts too slowly to stay", "reacts too slowly to stay"], "HSE06-D3(BJ)": ["reacts too slowly to stay", "reacts too slowly to stay", "reacts too slowly to stay"], "ωB97M-V": ["reacts too slowly to stay", "reacts too slowly to stay", "reacts too slowly to stay"]}}, "log10_of_the_precursor's_uptake_on_Mo(110)_over_that_on_SiO₂": {"without the inhibitor": {"r²SCAN+rVV10": [0.0, 0.0, 0.0], "rev-vdW-DF2": [0.0, 0.0, 0.0], "optB88-vdW": [0.0, 0.0, 0.0], "spread": [0.0, 0.0, 0.0]}}, "at_250_C": {"the inhibitor": "By r²SCAN+rVV10, on Mo(110) the inhibitor thins or decomposes, and on SiO₂ it reacts too slowly to stay. On Mo(110) heat breaks up a better-held molecule of the layer in very roughly 10^-5 s (C₂H₅O* → C₂H₅* + O*, -0.8 eV), though its fragments may rejoin. What that leaves can differ from the calculated gap. On SiO₂ the inhibitor would react in about 10^2.5 s, so a longer dose or a slightly lower barrier would leave some of it.", "without the inhibitor": "By r²SCAN+rVV10, on Mo(110) the precursor binds by 5.3 eV and stays, and is assumed to be taken up at every collision, which is an upper limit, as any barrier on its way in is left out. On SiO₂ the precursor is taken up by reacting (O–H* + Mo(NtBu)₂(NMe₂)₂ → O–Mo(NtBu)₂(NMe₂)* + HNMe₂), at about 10^4 s⁻¹. On SiO₂ DFT didn't search for a barrier on the way to that path's start, so the rate may be too high. Its calculated uptake is within tenfold on the two by all 3 methods. It's over 1 s⁻¹ on both by all 3 methods."}}, "run_times": {"about": "Measured hours of all the calculations that this pair draws on, most of which other records share. A card is a GPU.", "programs": ["dft", "dft", "PET-MAD-S 1.6.0", "simple-dftd3 1.7"], "r²SCAN+rVV10": {"core_hours": 4187.41, "card_hours": 0.09}, "rev-vdW-DF2": {"core_hours": 339.09}, "optB88-vdW": {"core_hours": 309.31}, "HSE06-D3(BJ)": {"core_hours": 0.36, "card_hours": 0.15}, "ωB97M-V": {"core_hours": 1.03, "card_hours": 0.28}, "searches, and other runs": {"core_hours": 898.63, "card_hours": 0.32}}}